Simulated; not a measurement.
{"formula": "FeB4", "space_group": "P6_3/mmc", "property": "electric field gradients and quadrupole couplings", "method": {"name": "r²SCAN", "program": "dft", "known_error": "In our tests on 74 crystals, none a known magnet or with a U, 83 quadrupole couplings lay typically 10% from the measured ones, but small ones can be far off, and in four salts with nearly degenerate d orbitals Fe's Mössbauer splittings were mostly 1.6 to 3 times too large."}, "notes": ["The gradients are for atoms at rest. Vzz is the tensor's principal value of largest size. A coupling is the size of eQVzz/h, for the isotope's tabulated quadrupole moment Q (Stone, IAEA, INDC(NDS)-0833, 2021). A site's number counts its element's sites in the structure's order.", "The gradients are those of the magnetic state, whose order, uneven filling of the orbitals or slight distortion can give a site a gradient or an asymmetry that the structure's symmetry forbids. Where it makes a site's atoms differ, the largest is given. An NQR line leaves out the hyperfine field of that order, which would split it.", "The remaining notes are on the crystal's structure and ground state.", "r²SCAN puts the magnetic metals Cr, Fe and Co too low in energy beside many of their compounds, so one that has been made can seem unstable, most of all where that element is among its competing phases.", "r²SCAN can give a metal moments that are too large, or that the real one lacks, and can choose the wrong order."], "caution": "Some of these results are doubtful; see the notes after them.", "structure": {"cell": {"a": 2.868, "c": 10.037}, "sites": [["Fe", "2c", "1/3", "2/3", 0.25], ["B", "4f", "1/3", "2/3", 0.0437], ["B", "4f", "1/3", "2/3", 0.6246]], "relaxed_in": "r²SCAN", "starting_structure": "a calculated one from the Open Quantum Materials Database"}, "values": {"sites": {"Fe": {"Vzz_1e21_V_per_m2": -2.95, "asymmetry": 0.0}, "B1": {"Vzz_1e21_V_per_m2": -0.69, "asymmetry": 0.0, "Vzz_axis": "along c (towards a neighbouring B)", "isotope": "11B", "quadrupole_coupling_size_MHz": 0.673, "highest_NQR_line_MHz": 0.337}, "B2": {"Vzz_1e21_V_per_m2": -0.32, "asymmetry": 0.0, "Vzz_axis": "along c (towards a neighbouring B)", "isotope": "11B", "quadrupole_coupling_size_MHz": 0.313, "highest_NQR_line_MHz": 0.156}}}, "ground_state": {"method": "r²SCAN", "program": "dft", "energy_above_hull_meV_per_atom": 52, "magnetic_order": "ferromagnetic"}, "notes_on_the_results": {"notes": ["By Löwdin's projections, B1's p orbital along the axis of Vzz holds 0.90 electrons, and the two across it 0.76 each on average; B2's p orbital along the axis of Vzz holds 0.88 electrons, and the two across it 0.81 each on average. These counts move charge from anions to cations, so they compare only between sites with like neighbours, and to about 0.03 electron. In our tests an imbalance of under 0.2 electron followed the gradient poorly.", "At Fe, a coarser mesh of k-points may change the gradient by up to a quarter, or by 0.04 × 10²¹ V/m² where it is small.", "The remaining notes are on the crystal's structure and ground state.", "Another structure of this formula, a measured one (COD 1512396) in space group Pnnm, lies 38 meV per atom below the crystal."]}, "run_times": {"this_property": ["r²SCAN single point with electric field gradients, 2 runs (10 atoms, spin-polarised): 18 s (3,388 k-points) and 33 s (6,272 k-points) on 16 vCPUs (AMD EPYC).", "r²SCAN single point (10 atoms, 1,734 k-points, spin-polarised): 38 s on 4 vCPUs (AMD EPYC).", "Together these used 16 vCPU-minutes."]}}